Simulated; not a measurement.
{"formula": "Zr6Ni16Si7", "space_group": "Fm-3m", "property": "Bader charges", "method": {"name": "r²SCAN, with Bader's analysis of the density", "program": "our DFT code", "known_error": "In our tests on over 100 crystals, our DFT code's and VASP's mean charges of an element differed by 0.01 e in the median, and by about 0.3 e at most, in perchlorates, where our DFT code's match a calculation with all the electrons."}, "notes": ["Sites are numbered by element in the order of the structure's list, and are given only where an element's atoms differ by 0.05 e or more.", "A Bader charge is not an oxidation state: in a salt it's usually smaller, and in an alloy it also counts how the atoms share the space.", "Our own script averages the atoms' charges, and gives any maximum of the density on a bond between two like atoms of a non-metal or metalloid to those atoms.", "Electrons between the atoms, as in an electride, count as an atom's unless the density has a maximum there."], "structure": {"cell": {"a": 11.389}, "sites": [["Zr", "24e", 0.2921, 0, 0], ["Ni", "32f", 0.1184, 0.1184, 0.1184], ["Ni", "32f", 0.3305, 0.3305, 0.3305], ["Si", "4a", 0, 0, 0], ["Si", "24d", 0, 0.25, 0.25]], "relaxed_in": "r²SCAN", "starting_structure": "a calculated one from the Materials Project"}, "values": {"mean_charges_e": {"Zr": 1.54, "Ni": -0.58, "Si": 0.02}, "charges_of_unlike_sites_e": {"Ni1": -0.42, "Ni2": -0.75, "Si1": 0.31, "Si2": -0.03}, "mean_basin_volumes_Å3": {"Zr": 13.8, "Ni": 12.5, "Si": 12.4}}, "ground_state": {"method": "r²SCAN", "program": "our DFT code", "energy_above_hull_meV_per_atom": 0, "magnetic_order": "none"}, "run_times": {"this_property": ["Our DFT code, r²SCAN single point with Bader charges (29 atoms, 6×6×6 k-mesh): 97 s on 4 vCPUs (AMD EPYC)."]}}